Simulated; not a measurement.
{"formula": "C15H17FN2O2", "space_group": "P-1", "property": "band gap", "method": {"name": "HSE06, without phonons or spin–orbit coupling, but for the values that name the coupling", "program": "dft", "known_error": "In our tests on crystals of molecules or rare-gas atoms, HSE06's gap was 2 to 4.6 eV narrower than our G₀W₀'s and 3.8 narrower than one measured band gap, though 0.3 above one edge of absorption."}, "notes": ["HSE06's band edges were sought on its k-mesh, at points where the ground state's bands lie at or near their edges, and where its own levels pointed to a narrower gap. So a place that symmetry doesn't fix is usually taken from those bands, and is only rough.", "Coordinates of k are in the reciprocal axes of the conventional cell."], "values": {"band_gap_eV": 4.05, "gap_type": "indirect", "valence_top_at": "near k = (0.2, 0, 0.17)", "conduction_bottom_at": "zone-boundary point k = (0.5, −0.5, 0)", "least_direct_gap_eV": 4.09, "least_direct_gap_at": "zone-boundary point k = (0.5, −0.5, 0)", "band_gap_with_spin_orbit_eV": 4.05}, "structure": {"cell": {"a": 9.324, "b": 9.333, "c": 9.453, "alpha": 112.16, "beta": 92.31, "gamma": 117.78}, "sites": [["C", "2i", 0.0132, 0.1465, 0.4316], ["C", "2i", 0.0093, 0.7965, 0.9791], ["C", "2i", 0.0413, 0.6946, 0.3262], ["C", "2i", 0.0706, 0.2757, 0.5929], ["C", "2i", 0.1576, 0.9482, 0.6462], ["C", "2i", 0.172, 0.3383, 0.1121], ["C", "2i", 0.1583, 0.1436, 0.3878], ["C", "2i", 0.1666, 0.0316, 0.2369], ["C", "2i", 0.209, 0.7875, 0.4033], ["C", "2i", 0.2658, 0.9132, 0.5633], ["C", "2i", 0.2944, 0.2665, 0.5214], ["C", "2i", 0.3118, 0.7022, 0.7676], ["C", "2i", 0.3717, 0.6261, 0.8521], ["C", "2i", 0.4754, 0.7513, 0.0188], ["C", "2i", 0.4709, 0.3127, 0.5501], ["H", "2i", 0.0744, 0.7299, 0.9938], ["H", "2i", 0.0765, 0.8812, 0.922], ["H", "2i", 0.1777, 0.4236, 0.2318], ["H", "2i", 0.2039, 0.05, 0.768], ["H", "2i", 0.2389, 0.2711, 0.1216], ["H", "2i", 0.2362, 0.4237, 0.055], ["H", "2i", 0.2253, 0.7374, 0.8239], ["H", "2i", 0.25, 0.6117, 0.6425], ["H", "2i", 0.2942, 0.7638, 0.337], ["H", "2i", 0.3984, 0.9861, 0.6223], ["H", "2i", 0.402, 0.7984, 0.0892], ["H", "2i", 0.4205, 0.8279, 0.7809], ["H", "2i", 0.4167, 0.1286, 0.9789], ["H", "2i", 0.4435, 0.5549, 0.445], ["H", "2i", 0.4832, 0.2109, 0.4561], ["H", "2i", 0.5179, 0.6858, 0.0693], ["H", "2i", 0.51, 0.3222, 0.6653], ["O", "2i", 0.0129, 0.9124, 0.1341], ["O", "2i", 0.2939, 0.0395, 0.2012], ["N", "2i", 0.2412, 0.3476, 0.6415], ["N", "2i", 0.3451, 0.4645, 0.7966], ["F", "2i", 0.0125, 0.4226, 0.8295]], "relaxed_in": "r²SCAN+rVV10", "starting_structure": "a measured one from the Crystallography Open Database"}, "ground_state": {"method": "r²SCAN+rVV10", "program": "dft", "energy_above_hull_meV_per_atom": 220, "band_gap_eV": 3.29, "magnetic_order": "none"}, "notes_on_the_results": {"notes": ["Spin–orbit coupling doesn't change the gap in r²SCAN on this structure, and so is taken not to change HSE06's.", "The remaining notes are on the crystal's structure and ground state.", "Its volume ends 9% smaller than in the measured structure from which it began. The calculation leaves out thermal and zero-point expansion."]}, "run_times": {"this_property": ["HSE06 single point with band energies (74 atoms, 12 k-points, bands at 7 k-points): 50 s on 32 vCPUs (Intel Xeon).", "r²SCAN single point, 2 runs (74 atoms): 14 s (3×3×3 k-mesh) and 52 s (4×4×4 k-mesh) on 16 vCPUs (Intel Xeon).", "r²SCAN single point with band energies, 2 runs (74 atoms, 3×3×3 k-mesh): 34 s (bands at 47 k-points) and 44 s (bands at 96 k-points) on 16 vCPUs (Intel Xeon).", "r²SCAN+SOC single point with band energies (74 atoms, 3×3×3 k-mesh, with a search for the band edges over many further k-points): 66 s on 16 vCPUs (Intel Xeon).", "Together these used 83 vCPU-minutes.", "Of these, the runs added for a study of the band edges with spin–orbit coupling (methods run: r²SCAN, r²SCAN+SOC) used 56 vCPU-minutes.", "A calculation may also rest on runs that weren't added for it."]}}